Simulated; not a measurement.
{"reaction": "[VO(OH)₃] + Cl⁻ + H₂O + H⁺ ⇌ [VO₂Cl(H₂O)₃]", "what": "Exchange of hydroxide, oxide or water for Cl⁻, and a proton, to give V(V) with 1 × chloride, at a net charge of 0", "ligand": {"name": "chloride", "as_a_neutral_molecule": "HCl", "SMILES_without_its_movable_protons,_and_with_its_donors_numbered": "[Cl-:1]"}, "about": "An equilibrium in water at 25 °C and infinite dilution, of the sort that decides what wet etches, cleans and polishes dissolve and keep in solution. A complex here has one central atom, and is given in its lowest form found, with whatever number of bound waters that has. Ions and ligands are crossed to fill series, so many of these species would really precipitate, polymerise or react further, or form too slowly to be seen, and none of that is considered.", "series": ["Exchange of hydroxide, oxide or water for Cl⁻, and a proton, to give M(V) with 1 × chloride, at a net charge of 0", "Exchange of hydroxide, oxide or water for L, with a charge of −1, and a proton, to give V(V) with 1 × L, at a net charge of 0", "Exchange of hydroxide, oxide or water for Cl⁻, and a proton, to give V(V) with n × chloride, at a net charge of 0", "Exchange of hydroxide, oxide or water for Cl⁻, and a proton, to give V(V) with 1 × chloride, at a net charge of q"], "method": {"solvent": "There are two models of the water, both inside a continuum. The fuller one gives each solute 12 explicit outer waters, beyond any that are bound to its centre. The other has no outer waters. The continuum has no hydrogen bonds, and hydrates small or highly charged ions too weakly, so without outer waters a reaction that neutralises charge is often too favourable by many powers of ten.", "structures": "The learned potential OrbMol-v2, with a cheap continuum and corrections from DFT, searched the number of bound waters, the donors, the protons' places, the shape and the conformation. The lowest forms were then relaxed in B3LYP-D4 by PySCF, in C-PCM water with SMD's radii, with def2-SVP on H to F, def2-TZVP on heavier atoms (less the main groups' f functions), and diffuse functions on N, chalcogens and halogens. They were ranked by their free energy in ωB97M-V, the main method, less 8 kJ/mol for each bound water, which is our estimate of its gain from outer waters. The lowest was given outer waters, as were any close second and any likely form with one or two more bound waters, which may last only among outer ones. The lowest of those was then taken, by that method and the potential's vibrations, or by DFT's own where those were in doubt. It's used in every method. The model with no outer waters uses the form from which that cluster was begun, which needn't be its own lowest. Except under its clusters, a species is described below as it is with no outer waters.", "outer_waters": "The learned potential searched about 250 arrangements of the outer waters on that form, and B3LYP-D4 relaxed the whole of the likeliest cluster in which the solute keeps its protons and ligands. Its vibrations are from one-sided differences of DFT's forces, less the potential's estimate of their anharmonic error. A solute X has the chemical potential of X(H₂O)₁₂, less that of (H₂O)₁₂ at a twelfth of the liquid's concentration. One minimum so stands for the liquid's many arrangements. Bound waters may come off as it relaxes, which leaves more than 12 outer ones, and those further ones are subtracted at water's own chemical potential. The solute's conformation isn't searched again among the waters, so it may keep an inner hydrogen bond that they would really open. A free ligand, or an ion with only water's ligands, usually has the mean of two or three independent searches. Any CCSD(T) value with outer waters is ωB97M-V's, plus what CCSD(T) changes in the reaction without them, in which each proton is for this counted as H₃O⁺ less H₂O. There is none if a species has another form among the waters.", "free_energies": "All methods share the terms for nuclear motion: a rigid rotor with B3LYP-D4's unscaled harmonic vibrations, from differences of its forces, with Grimme's free-rotor entropy for modes under about 100 cm⁻¹. Small imaginary wavenumbers, which waters' nearly free turns often give, count as real. The terms include the spin's multiplicity and the symmetry number, which for a complex and its clusters is that of its donors on the nearest ideal polyhedron, halved if it's chiral and its ligand isn't. A linear complex has the whole molecule's, if that is larger. Other forms, conformers and orbital degeneracy aren't counted. Solutes are at 1 mol/L, and water is the pure liquid.", "stand_ins": "So it searched again, with a closed-shell element standing in for the centre, for the outer waters of [VO(OH)₃], and for the outer waters of [VO₂Cl(H₂O)₃]. DFT relaxed both results with the real element, and the second was taken if it was clearly lower or a new form.", "energies": "Final energies are single points by PySCF, in the def2-TZVPD basis with density fitting, in SMD's continuum of water at 25 °C, with SMD18's radii for Br and I and at least 2 Å for each metal. Elements past Kr have def2's scalar-relativistic core potentials, and there is no other relativity, no spin–orbit coupling and no counterpoise correction. The second continuum is C-PCM, with 1.2 times the van der Waals radii (1.32 Å for H, and at least 2.4 Å for metals) and no surface tensions. The values in a vacuum are on the same structures. There most ions with two or more negative charges don't bind their last electrons, which only the basis holds in. CCSD(T) is a composite estimate of its basis limit in a vacuum, with ωB97M-V's solvation energy added: Hartree–Fock in quadruple zeta, MP2's correlation extrapolated from triple and quadruple zeta (both by PySCF), and Psi4's DLPNO-CCSD(T) less its local MP2 in triple zeta, with its normal cut-offs, but for a tight one on pairs and looser ones on triples. The bases are jun-cc-pV(n+d)Z for H, B to F and Al to Cl, cc-pwCVnZ for the d block, and aug-cc-pwCVnZ less its highest diffuse shell for the heavier p block, with core potentials from Cu on. The d block's outer cores and the heavier p block's d shells are correlated, and other cores are frozen. On 14 small reactions of ours, the local approximation was 0.014 eV (0.6% of their mean size) from canonical CCSD(T) on average, and at most 0.04 eV (3%), and bound every complex a little too weakly. The local approximation can err more for a metal's oxo ions than for other species. On seven such reactions it was within 0.04 eV of canonical CCSD(T) for four, and off by 1.0, 2.2 and 2.3 powers of ten for the rest, the last being for HMnO₄'s pKa with no outer waters, which it puts at −2.0 against the canonical −4.3 (about 50% off).", "water": "With outer waters, a water molecule's chemical potential is the step from (H₂O)₁₂ to (H₂O)₁₃, by the means of about 16 searches of each. Without them, it's that of one molecule in the continuum, at 55.34 mol/L.", "protons": "With outer waters, the proton's chemical potential is calculated, as the step from (H₂O)₁₂ to H⁺(H₂O)₁₂. Without them it isn't calculated: its hydration free energy is −1112.5 kJ/mol, which Tissandier and colleagues derived from measurements (as given by Kelly, Cramer and Truhlar, J. Phys. Chem. B 111, 408).", "properties": "Charges, spins and Wiberg's bond orders are of ωB97M-V's orbitals in SMD, in intrinsic atomic orbitals that are built on the free atoms' Hartree–Fock orbitals. The frontier levels are that calculation's too, where the lowest empty one is often a diffuse state, and the dipole is about the centre of mass.", "tests": "Of 464 species that were searched again with twice the starts, 13 came out over 14 kJ/mol lower with outer waters, which is 2.5 powers of ten in a constant, and 13 as much higher. The largest fall was 25 kJ/mol. Of 925 searches of outer waters on ions that had several, 1 ended over 25 kJ/mol above their middle one, or the lower of two. Such a stray is left out, but wouldn't be noticed in a complex with a ligand, which nearly always has only one. In 189 reactions with no outer waters, ωB97M-V/def2-QZVPPD was 2.9 kJ/mol from the main method on average (4.2% of their free energies' mean size). In 189 reactions with no outer waters, ωB97M-V by Psi4 was 0.9 kJ/mol from the main method on average (1.3% of their free energies' mean size).", "runs": "The runs below include those on rival forms, whose warnings needn't apply to the forms that are used."}, "doubts": ["Some of these results are doubtful; see the notes after them."], "results": [{"model": "with 12 outer waters", "equation": "[VO(OH)₃] + Cl⁻ + H₂O + H⁺ ⇌ [VO₂Cl(H₂O)₃]", "known_error": "We found too few measured constants of this sort to check it. As a rough guide, this is the check of our binding constants. Against 553 binding constants that were measured, or follow from measured constants, ωB97M-V's values with 12 outer waters were 2.5 powers of ten off on average (50% of their mean size), with a mean error of +1.8.", "scatter": "Independent searches of one solute's outer waters scatter by about 6 kJ/mol, which here is a standard deviation of about 1.4 in the value.", "log₁₀ K of exchange": {"ωB97M-V": -2.6, "PBE0-D3(BJ)": -7.5}}, {"model": "with no outer waters", "equation": "[VO(OH)₃] + Cl⁻ + H₂O + H⁺ ⇌ [VO₂Cl(H₂O)₃]", "known_error": "We found too few measured constants of this sort to check it. As a rough guide, this is the check of our binding constants. Against 553 binding constants that were measured, or follow from measured constants, ωB97M-V's values with no outer waters were 9.3 powers of ten off on average (185% of their mean size), with a mean error of +9.3.", "log₁₀ K of exchange": {"ωB97M-V": -1.9, "PBE0-D3(BJ)": -0.8, "r²SCAN-D4": -0.3, "LC-ωPBE-D3(BJ)": 0.2}, "in_another_continuum": {"ωB97M-V in C-PCM": -6.4}}], "free_energy's_parts_kJ_per_mol": {"ωB97M-V energy in a vacuum": -1400.7, "ωB97M-V SMD solvation": 191.8, "the protons' cited hydration": 1112.5, "B3LYP-D4 nuclear motion, with spin and symmetry": 107.2, "total with no outer waters": 10.9, "ωB97M-V change to the model with outer waters": 3.8, "total with 12 outer waters": 14.7}, "species": [{"species": "[VO(OH)₃]", "spin": "singlet", "coordination_number": 4, "shape": "tetrahedral", "bonds_to_the_centre": [{"donor": "O", "B3LYP-D4_lengths_Å": [1.574], "ωB97M-V_bond_orders": [2.01]}, {"donor": "OH", "B3LYP-D4_lengths_Å": [1.775, 1.775, 1.775], "ωB97M-V_bond_orders": [0.94, 0.94, 0.94]}], "ωB97M-V_charges_e": {"V": 1.52, "OH, on average": -0.34, "O": -0.51}, "most_positive_proton": {"on": "O", "ωB97M-V_charge_e": 0.428, "B3LYP-D4_bond_length_Å": 0.973}, "ωB97M-V_levels_eV": {"highest filled": -11.411, "lowest empty": -0.117}, "ωB97M-V_dipole_D": 2.32, "ωB97M-V_SMD_solvation_energy_kJ_per_mol": -60.7, "CCSD_T1_diagnostic": 0.0321, "B3LYP-D4_zero_point_energy_kJ_per_mol": 111.6, "symmetry_number": 3, "searched": {"relaxations by the learned potential": 264, "constitutions ranked by DFT": 13, "forms that DFT began to relax": 6}, "other_forms": [{"form": "[VO(OH)₃(H₂O)]", "spin": "singlet", "shape": "trigonal bipyramidal", "donors": {"OH": 3, "O": 1, "H₂O": 1}, "free_energy_above_it_with_no_outer_waters_kJ_per_mol": {"ωB97M-V": 16.4, "PBE0-D3(BJ)": 20.6, "r²SCAN-D4": 14.8, "LC-ωPBE-D3(BJ)": 21.4}}], "its_clusters_with_outer_waters": [{"hydrogen_bonds_given_to_the_outer_waters": 3, "hydrogen_bonds_taken_from_them": 4, "ωB97M-V_charge_on_them_e": 0.18, "B3LYP-D4_bonds_to_the_centre_Å": {"O": [1.592], "OH": [1.748, 1.755, 1.789]}, "ωB97M-V_chemical_potential_less_that_with_no_outer_waters_kJ_per_mol": 8.9}, {"hydrogen_bonds_given_to_the_outer_waters": 3, "hydrogen_bonds_taken_from_them": 4, "ωB97M-V_charge_on_them_e": 0.18, "B3LYP-D4_bonds_to_the_centre_Å": {"O": [1.594], "OH": [1.754, 1.756, 1.773]}, "ωB97M-V_chemical_potential_less_that_with_no_outer_waters_kJ_per_mol": 7.7}]}, {"species": "Cl⁻", "spin": "singlet", "ωB97M-V_most_negative_donor's_charge_e": -1.0, "ωB97M-V_levels_eV": {"highest filled": -8.9, "lowest empty": 2.17}, "ωB97M-V_dipole_D": 0.0, "ωB97M-V_SMD_solvation_energy_kJ_per_mol": -269.7, "CCSD_T1_diagnostic": 0.0066, "B3LYP-D4_zero_point_energy_kJ_per_mol": 0.0, "symmetry_number": 1, "its_clusters_with_outer_waters": [{"hydrogen_bonds_given_to_the_outer_waters": 0, "hydrogen_bonds_taken_from_them": 4, "ωB97M-V_charge_on_them_e": -0.25, "ωB97M-V_chemical_potential_less_that_with_no_outer_waters_kJ_per_mol": -32.2}, {"hydrogen_bonds_given_to_the_outer_waters": 0, "hydrogen_bonds_taken_from_them": 4, "ωB97M-V_charge_on_them_e": -0.27, "ωB97M-V_chemical_potential_less_that_with_no_outer_waters_kJ_per_mol": -30.5}, {"hydrogen_bonds_given_to_the_outer_waters": 0, "hydrogen_bonds_taken_from_them": 4, "ωB97M-V_charge_on_them_e": -0.26, "ωB97M-V_chemical_potential_less_that_with_no_outer_waters_kJ_per_mol": -31.9}]}, {"species": "[VO₂Cl(H₂O)₃]", "spin": "singlet", "coordination_number": 6, "shape": "distorted octahedral", "opposite_each_other": ["Cl and H₂O", "H₂O and O", "H₂O and O"], "bonds_to_the_centre": [{"donor": "Cl", "B3LYP-D4_lengths_Å": [2.32], "ωB97M-V_bond_orders": [0.6]}, {"donor": "O", "B3LYP-D4_lengths_Å": [1.609, 1.61], "ωB97M-V_bond_orders": [1.9, 1.89]}, {"donor": "H₂O", "B3LYP-D4_lengths_Å": [2.108, 2.291, 2.329], "ωB97M-V_bond_orders": [0.29, 0.17, 0.15]}], "ωB97M-V_charges_e": {"V": 1.31, "Cl": -0.55, "H₂O, on average": 0.13, "O, on average": -0.58}, "most_positive_proton": {"on": "O", "ωB97M-V_charge_e": 0.443, "B3LYP-D4_bond_length_Å": 0.972}, "ωB97M-V_levels_eV": {"highest filled": -10.284, "lowest empty": -0.135}, "ωB97M-V_dipole_D": 13.92, "ωB97M-V_SMD_solvation_energy_kJ_per_mol": -169.4, "CCSD_T1_diagnostic": 0.0287, "B3LYP-D4_zero_point_energy_kJ_per_mol": 215.9, "symmetry_number": 1, "searched": {"relaxations by the learned potential": 264, "constitutions ranked by DFT": 15, "forms that DFT began to relax": 6}, "other_forms": [{"form": "[VOCl(OH)₂]", "spin": "singlet", "shape": "tetrahedral", "donors": {"Cl": 1, "O": 1, "OH": 2}, "free_energy_above_it_with_no_outer_waters_kJ_per_mol": {"ωB97M-V": -21.8, "PBE0-D3(BJ)": -34.4, "r²SCAN-D4": -25.8, "LC-ωPBE-D3(BJ)": -27.3}}, {"form": "[VO₂Cl(H₂O)₂]", "spin": "singlet", "shape": "trigonal bipyramidal", "donors": {"Cl": 1, "H₂O": 2, "O": 2}, "free_energy_above_it_with_no_outer_waters_kJ_per_mol": {"ωB97M-V": 2.9, "PBE0-D3(BJ)": -1.6, "r²SCAN-D4": 4.3, "LC-ωPBE-D3(BJ)": -1.1}}], "B3LYP-D4_harmonic_wavenumbers_cm⁻¹": "73 113 131 147 159 162 190 191 207 233 248 274 277 312 360 419 434 462 517 568 582 696 939 1005 1556 1567 1585 3726 3748 3756 3804 3826 3834", "B3LYP-D4_atoms_Å": "V 0.000 0.000 0.000; Cl -2.097 0.536 -0.833; O 1.783 0.322 1.076; O -0.698 1.395 1.730; O -0.335 -1.322 0.855; O 0.727 -0.503 -1.345; O 0.635 2.135 -0.533; H 2.121 1.230 0.984; H 0.127 2.835 -0.093; H -1.667 1.437 1.787; H 1.742 0.136 2.029; H -0.405 1.092 2.604; H 0.586 2.329 -1.482", "forms_compared_with_outer_waters": {"about": "Each is from its own search, and as DFT left it. Their free energies are by ωB97M-V and the learned potential's vibrations, and are unsure by about 10 kJ/mol. ", "forms": [{"form": "[VO₂Cl(H₂O)₃]", "spin": "singlet", "shape": "octahedral", "donors": {"Cl": 1, "H₂O": 3, "O": 2}, "free_energy_kJ_per_mol": 0}, {"form": "[VOCl(OH)₂]", "spin": "singlet", "shape": "tetrahedral", "donors": {"Cl": 1, "O": 1, "OH": 2}, "free_energy_kJ_per_mol": 3}]}, "its_clusters_with_outer_waters": [{"hydrogen_bonds_given_to_the_outer_waters": 5, "hydrogen_bonds_taken_from_them": 4, "ωB97M-V_charge_on_them_e": 0.2, "B3LYP-D4_bonds_to_the_centre_Å": {"Cl": [2.392], "O": [1.614, 1.62], "H₂O": [2.051, 2.172, 2.309]}, "ωB97M-V_chemical_potential_less_that_with_no_outer_waters_kJ_per_mol": -3.4}], "the_first_cluster's_B3LYP-D4_atoms_Å": "V 0.000 0.000 0.000; Cl -1.776 1.437 -0.707; O 1.711 -0.663 0.916; O -0.093 1.311 1.898; O -0.933 -1.116 0.712; O 0.377 -0.588 -1.455; O 1.279 1.731 -0.295; H 2.566 -0.278 0.568; H 1.177 2.393 0.402; H -1.020 1.463 2.203; H 1.719 -0.591 1.908; H 0.383 0.878 2.642; H 1.477 2.211 -1.141; O 1.445 -0.262 3.544; H 2.163 0.017 4.131; H 0.831 -0.831 4.084; O 4.028 0.273 -0.088; H 4.081 -0.086 -1.018; H 4.787 -0.110 0.378; O -0.831 4.338 0.428; H -0.109 4.216 1.066; H -1.042 3.431 0.123; O -2.379 -1.023 3.082; H -2.604 -0.073 3.114; H -1.881 -1.106 2.238; O -2.766 1.735 2.442; H -2.968 1.572 1.504; H -2.850 2.716 2.538; O 4.477 2.908 -1.008; H 4.560 3.525 -0.265; H 4.337 2.026 -0.592; O -0.427 -1.652 4.868; H -0.331 -2.616 4.841; H -1.183 -1.448 4.256; O -2.866 4.481 2.391; H -2.171 4.561 1.699; H -2.499 4.931 3.167; O 2.111 3.130 -2.423; H 1.617 3.971 -2.262; H 2.987 3.210 -1.976; O 1.785 0.602 -3.548; H 1.862 1.539 -3.263; H 1.222 0.191 -2.857; O 4.070 -0.580 -2.643; H 4.833 -0.230 -3.126; H 3.279 -0.132 -3.044; O 0.516 5.290 -1.856; H 0.038 5.019 -1.038; H 0.963 6.118 -1.623"}], "notes_on_the_results": {"doubts": ["[VO(OH)₃]: CCSD's T1 diagnostic is large, at 0.032, so CCSD(T) is less sure than usual."]}, "run_times": ["a search by a learned potential (OrbMol-v2, with a cheap continuum), with single points by B3LYP-D4 in C-PCM water in PySCF, 3 runs (3 to 14 atoms): 18 to 118 s each on 8 vCPUs (AMD EPYC).", "relaxation of the likeliest forms by B3LYP-D4 in C-PCM water, in PySCF, 2 runs (3 to 11 atoms): 17 to 209 s each on 4 vCPUs (AMD EPYC).", "a search by a learned potential (OrbMol-v2, with a cheap continuum), with single points and forces by B3LYP-D4 in C-PCM water in PySCF, 2 runs (16 to 17 atoms): 160 to 186 s each on 8 vCPUs (Intel Xeon).", "vibrations by B3LYP-D4 in C-PCM water, in PySCF, 5 runs (3 to 11 atoms): 5 to 234 s each on 4 vCPUs (AMD EPYC, Intel Xeon).", "def2-TZVPD single points in PySCF, in four functionals in SMD water, and in ωB97M-V also in C-PCM and a vacuum, 10 runs (1 to 13 atoms): 9 to 356 s each on 4 vCPUs (AMD EPYC, Intel Xeon).", "a search for forms with more bound waters by a learned potential (OrbMol-v2, with a cheap continuum), with single points by B3LYP-D4 in C-PCM water in PySCF, 2 runs (16 to 17 atoms): 36 to 71 s each on 8 vCPUs (AMD EPYC, Intel Xeon).", "a search of outer waters by a learned potential (OrbMol-v2, with a cheap continuum), 9 runs (37 to 49 atoms): 419 to 837 s each on 32 vCPUs (AMD EPYC, Intel Xeon).", "relaxation with outer waters by B3LYP-D4 in C-PCM water, in PySCF, 15 runs (37 to 49 atoms): 310 to 1,197 s each on 16 vCPUs (AMD EPYC, Intel Xeon).", "a search of outer waters by a learned potential (OrbMol-v2, with a cheap continuum), with a closed-shell stand-in for the centre, 6 runs (43 to 49 atoms): 882 to 1,350 s each on 32 vCPUs (AMD EPYC).", "def2-TZVPD single points in PySCF, in three functionals in SMD water, 6 runs (43 to 49 atoms): 749 to 1,166 s each on 16 vCPUs (AMD EPYC, Intel Xeon).", "vibrations with outer waters by B3LYP-D4 in C-PCM water, in PySCF, 7 runs (37 to 49 atoms): 642 to 2,196 s each on 32 vCPUs (AMD EPYC).", "single point by B3LYP-D4 in C-PCM water, in PySCF (1 atoms): 11 s on 4 vCPUs (AMD EPYC).", "def2-TZVPD single points in PySCF, in three functionals in SMD water, 3 runs (37 atoms): 535 to 639 s each on 8 vCPUs (AMD EPYC, Intel Xeon).", "relaxation of the likeliest forms by B3LYP-D4 in C-PCM water, in PySCF (13 atoms): 223 s on 8 vCPUs (AMD EPYC).", "vibrations by B3LYP-D4 in C-PCM water, in PySCF (13 atoms): 275 s on 16 vCPUs (AMD EPYC)."]}